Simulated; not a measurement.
{"step": "SiH2(CH3)2* → SiH2CH3* + CH3*", "face": "Cu(111)", "about": "Part of a network of reactions for the thermal atomic layer deposition of Cu on itself. The slab was cut from the crystal at rev-vdW-DF2's lattice (a = 3.608 Å), and is 6.2 Å thick, with its lowest 50% of atoms held. In rev-vdW-DF2's tests of this slab with Cl, CO and an adatom, a finer k-mesh than the energies' moved an energy of adsorption by up to 0.02 eV (1.4%), a wider cell (where the site was the same) by 0.03 eV (2.2%), and more held layers by 0.04 eV (3.0%), where the percentages are of those energies' mean size.", "method": "Plane-wave PAW DFT in our DFT code. rev-vdW-DF2 made the structures and vibrations, from starts that learned potentials proposed, and r²SCAN+rVV10, optB88-vdW and RPBE are single points on those structures. optB88-vdW is close kin to rev-vdW-DF2, so their agreement shows little, and RPBE has no dispersion, so it binds large fragments too weakly. A star marks what is adsorbed. Each fragment is alone in its cell on a clean face, where a film that grows is crowded and rough. Energies are electronic, with no zero-point energy unless they say so. The slab is Cu64, with its lowest 32 atoms held, in a cell of 0.90 nm² by 25 Å, with a dipole correction. Its k-mesh is 2×2 shifted for structures and 4×4 shifted for energies, which are extrapolated from a Gaussian smearing of 0.2 eV. Each energy had a search for lower electronic states. rev-vdW-DF2's also tested for a magnet, and the other methods have spin only where it found one. Wavenumbers are with the slab held still, so by the reduced mass the stretch of a bond to one of its atoms is too low, by up to about half where that atom is much the lighter. Reactants and products are each at their lowest found, and apart, from runs that aren't among those timed here. For a metal complex that any cycle doses, a whole silane, H2, O2, O3 and N2O, that is only among the forms in which it lands from the gas. Free molecules and solids were relaxed in rev-vdW-DF2 too, in cells and meshes of their own, and each method has one cutoff for them and the slab. Atoms count as bonded within 1.22 times the sum of their covalent radii plus 0.1 Å, and hollows of different stacking aren't told apart.", "search": "The learned potential PET-MAD began 36 scans and 80 guesses with the bonds half made, and refined the lowest. Another learned potential climbed from 32 copies of the lowest tops. DFT tried 2 of the lowest paths, and a lower one may exist. Moves between sites and conformers are taken to be faster than the step. One calculator jumped between all these structures, which is the likely cause of any warning on its trajectory's energy.", "known_errors": ["Against 15 barriers of small molecules on Ru, Rh, Ir and NiAl, derived from measurements (three are those of functionals that match molecular beams, one of them RPBE), the mean absolute error was 0.41 eV (46% of the mean size) in rev-vdW-DF2, 0.50 (55%) in r²SCAN+rVV10, 0.35 (39%) in optB88-vdW and 0.16 (18%) in RPBE. On average rev-vdW-DF2 put the 7 from the gas 0.56 eV (77%) too low, the 5 splittings on the surface 0.29 eV (31%) too low and the 3 recombinations 0.28 eV (22%) too high. In rev-vdW-DF2, 29 differences between them of over 0.2 eV (0.87 on average) were 58% off, and 86% had the right sign. So rev-vdW-DF2 missed our pass mark (0.2 eV and 25%, with differences under 50% off and 85% right in sign). RPBE met it. Trends between faces are barely tested. No measured case had a halogen, a precursor or a large ligand, or was on Mo or a silicide.", "A random 162 steps were searched again on PET-MAD alone, about three times as hard and from another seed. In rev-vdW-DF2 its top was over 0.1 eV lower (about 14% of a typical barrier) in 24, and that much higher in 11. Only 10 of the lower ones were converged saddles that lead to the products, and those were at most 0.5 eV lower.", "As a test of the program alone, VASP made r²SCAN+rVV10 single points on the same structures for 1099 steps of smaller fragments without spin. Its barriers differed from our DFT code's by a mean 0.004 eV (0.6% of their mean size), and by at most 0.03."], "outcome": "On the lowest proposed path DFT couldn't converge this step's saddle, so the barrier is only an estimate, which may be too high or too low. The top is no stationary point: DFT relaxed it with its reacting coordinates held where PET-MAD's path was highest, and with springs on any other bond within the adsorbate that was about to part. Its distances from the slab were held too, as a first relaxation slid away from that point or was otherwise unsound. ", "reaction_energy_eV": {"rev-vdW-DF2": 0.49, "r²SCAN+rVV10": 0.31, "optB88-vdW": 0.57, "RPBE": 0.65, "range": "0.34 eV, 67% of their mean size (0.26 eV without RPBE)", "signs": "agree"}, "in_rev-vdW-DF2": {"apart": {"SiH2(CH3)2*": "Si to 2 Cu; H to 1 Cu (×2)", "CH3*": "C to 3 Cu", "SiH2CH3*": "Si to 3 Cu; H to 1 Cu (×2)"}, "at_the_top": {"bonds_to_the_slab_Å": {"C1–Cu(s)": [2.26], "Si5–Cu(s)": [2.3, 2.58], "H7–Cu(s)": [1.57]}, "own_bonds_Å": {"C1–Si5": 2.18, "Si5–H6": 1.5, "Si5–H7": 1.77, "Si5–C8": 1.88}, "bader_charge_e": -0.05, "bader_charges_e": {"C1": -0.55, "Si5": 2.1, "C8": -0.71}, "work_function_eV": {"clean": 5.02, "with_it": 4.36}, "d_band_centre_of_the_bonded_atoms_when_clean_eV": -2.44, "largest_move_of_a_slab_atom_Å": 0.25, "wavenumbers_cm-1": "139i 51 78 111 130 137 159 190 220 303 352 498 607 643 678 699 787 830 850 1131 1233 1347 1378 1392 1396 1537 2107 2870 2925 2934 2996 3020 3039"}}, "notes": ["In RPBE the reactant lies above the free molecule at this structure, so that method's rates here mean little."], "run_times": ["a search for a fragment's poses with the learned potential PET-MAD (75 atoms): 565 s on 16 vCPUs (AMD EPYC).", "a search for a step's saddles with the learned potential PET-MAD (75 atoms): 4,724 s on 16 vCPUs (Intel Xeon).", "rev-vdW-DF2 search for a saddle and its ends in our DFT code, with the learned potential PET-MAD choosing the steps, 2 runs (75 atoms): 1,616 to 6,441 s each on 16 vCPUs (AMD EPYC, Intel Xeon).", "rev-vdW-DF2 relaxation of a slab in our DFT code (64 atoms): 33 s on 16 vCPUs (AMD EPYC).", "rev-vdW-DF2 single point on a slab in our DFT code, with a search for lower electronic states, 3 runs (64 to 75 atoms): 22 to 470 s each on 16 vCPUs (AMD EPYC).", "r²SCAN+rVV10 single point on a slab in our DFT code, with a search for lower electronic states, 2 runs (64 to 75 atoms): 210 to 258 s each on 16 vCPUs (AMD EPYC).", "optB88-vdW single point on a slab in our DFT code, with a search for lower electronic states, 2 runs (64 to 75 atoms): 73 s each on 16 vCPUs (AMD EPYC, Intel Xeon).", "RPBE single point on a slab in our DFT code, with a search for lower electronic states, 2 runs (64 to 75 atoms): 50 to 158 s each on 16 vCPUs (AMD EPYC, Intel Xeon).", "searches for saddles and their ends with a learned potential, and not DFT (75 atoms): 33 s on one shared H100.", "rev-vdW-DF2 relaxation of a held top in our DFT code, with the learned potential PET-MAD choosing the steps (75 atoms): 108 s on 16 vCPUs (Intel Xeon).", "rev-vdW-DF2 force constants of an adsorbate by finite differences in our DFT code, 2 runs (75 atoms): 420 to 690 s each on 16 vCPUs (AMD EPYC, Intel Xeon)."]}